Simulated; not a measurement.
{"formula": "BaMg(SeO4)2", "space_group": "R-3", "property": "band gap", "method": {"name": "HSE06, without phonons or spin–orbit coupling, but for the values that name the coupling", "program": "dft"}, "notes": ["Coordinates of k are in the reciprocal axes of the conventional cell."], "values": {"band_gap_eV": 5.93, "gap_type": "indirect", "valence_top_at": "zone-boundary point k = (0, 0, 1.5)", "conduction_bottom_at": "Γ", "least_direct_gap_eV": 5.97, "least_direct_gap_at": "Γ", "band_gap_with_spin_orbit_eV": 5.91}, "structure": {"cell": {"a": 5.044, "c": 22.519}, "sites": [["Ba", "3a", 0, 0, 0], ["Mg", "3b", 0, 0, 0.5], ["Se", "6c", 0, 0, 0.2417], ["O", "6c", 0, 0, 0.3151], ["O", "18f", 0.0129, 0.3612, 0.8882]], "relaxed_in": "r²SCAN", "starting_structure": "a calculated one from the Alexandria database"}, "ground_state": {"method": "r²SCAN", "program": "dft", "energy_above_hull_meV_per_atom": 18, "band_gap_eV": 4.64, "magnetic_order": "none"}, "notes_on_the_results": {"notes": ["The gap with spin–orbit coupling is HSE06's, less the 0.02 eV that the coupling takes from the gap in r²SCAN on this structure."], "on_the_method": {"known_error": "In our tests on crystals other than halides to which it gave 4 to 6 eV, HSE06 missed 14 measured band gaps by 0.4 eV on average, nearly always too narrow, and 28 edges of absorption by as much, either way."}}, "run_times": {"this_property": ["HSE06 single point (12 atoms, 32 k-points): 9 s on 16 vCPUs (AMD EPYC).", "r²SCAN+SOC single point with band energies (12 atoms, 64 k-points, with a search for the band edges over many further k-points): 14 s on 16 vCPUs (AMD EPYC).", "Together these used 6.1 vCPU-minutes.", "Of these, the runs added for a study of the band edges with spin–orbit coupling (methods run: r²SCAN+SOC) used 3.7 vCPU-minutes.", "A calculation may also rest on runs that weren't added for it."]}}